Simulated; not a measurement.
{"formula": "LiV3O3F7", "space_group": "P1", "property": "relaxed structure and formation energy", "method": {"name": "r²SCAN+U (U = 1 eV on V)", "program": "dft", "known_error": "On oxides and halides with a U in our tests, it missed measured formation enthalpies by 0.03 eV per atom and volumes by 1% on average. Its competing phases and elements may have used any of our builds. Put on one zero, their energies agreed within 0.13 meV per atom in nine of ten, but about one magnetic run in fifty ended in another state."}, "notes": ["A learned potential took the relaxation's first steps, and DFT finished it. No distortion of lower symmetry was looked for, except any that an order of spins or orbitals brings, so the crystal may be unstable against one.", "The hull is built from a list of measured and predicted phases of these elements, in the same method. Most of those were relaxed by a learned potential and then loosely by DFT, which in a few left the potential's cell as it was.", "The energies of the metals with a U, and of O₂, F₂ and Cl₂, each have a shift that is fitted to measured formation enthalpies.", "In our tests on fluorides of Cr and Co, the method favoured the metal's higher valence by about 0.2 eV per metal atom, which bears on the energy above the hull.", "A label such as Li1 counts that element's sites, in the structure's order.", "The formation energy is relative to bcc Li, V's fitted energy, O₂'s fitted energy and F₂'s fitted energy.", "In our tests on five chlorides and bromides, the gap in r²SCAN with a U was up to 1.5 eV too narrow. We have tested no fluoride, whose gap may be several eV too narrow.", "r²SCAN+U can choose the wrong magnetic order, or give one to a crystal that really has none."], "caution": "Some of these results are doubtful; see the notes after them.", "structure": {"cell": {"a": 7.32, "b": 7.229, "c": 8.165, "alpha": 77.55, "beta": 63.25, "gamma": 60.25}, "sites": [["Li", "1a", 0, 0, 0], ["Li", "1a", 0.2341, 0.5664, 0.5082], ["V", "1a", 0.134, 0.08, 0.5227], ["V", "1a", 0.397, 0.1014, 1.0095], ["V", "1a", 0.42, 0.5676, 0.0288], ["V", "1a", 0.6689, 0.0965, 0.4886], ["V", "1a", 0.6701, 0.5612, 0.5033], ["V", "1a", 0.9231, 0.5929, 0.9901], ["O", "1a", 0.0964, 0.6653, 0.9999], ["O", "1a", 0.4429, 0.2879, 0.0422], ["O", "1a", 0.58, 0.3616, 0.4721], ["O", "1a", 0.6655, 0.5118, 0.023], ["O", "1a", 0.9066, 1.0112, 0.5162], ["O", "1a", 0.927, 0.3757, 0.4859], ["F", "1a", -0.0011, 0.1031, 0.7748], ["F", "1a", 0.0434, 0.5329, 0.7444], ["F", "1a", 0.0776, 0.2889, 0.0453], ["F", "1a", 0.232, 0.6162, 0.2763], ["F", "1a", 0.2959, 0.0141, 0.2589], ["F", "1a", 0.3092, 0.8787, -0.0114], ["F", "1a", 0.33, 0.7664, 0.5428], ["F", "1a", 0.3568, 0.1639, 0.487], ["F", "1a", 0.5227, 0.5409, 0.7654], ["F", "1a", 0.4708, 0.13, 0.751], ["F", "1a", 0.7035, 0.8734, 0.9466], ["F", "1a", 0.676, 0.8107, 0.5409], ["F", "1a", 0.7271, 0.6472, 0.2539], ["F", "1a", 0.7872, 0.0383, 0.2475]], "relaxed_in": "r²SCAN+U (U = 1 eV on V)", "before_relaxation": {"source": "a calculated one from the Materials Project", "space_group": "P1", "cell": {"a": 7.424, "b": 7.428, "c": 8.435, "alpha": 77.74, "beta": 63.94, "gamma": 60.64}, "sites": [["Li", "1a", 0, 0, 0], ["Li", "1a", 0.2344, 0.5137, 0.5004], ["V", "1a", 0.1493, 0.0128, 0.5166], ["V", "1a", 0.4222, 0.0331, 0.9988], ["V", "1a", 0.4332, 0.5078, 0.0156], ["V", "1a", 0.6797, 0.0336, 0.4838], ["V", "1a", 0.6859, 0.4944, 0.5004], ["V", "1a", 0.9394, 0.5229, 0.9843], ["O", "1a", 0.1238, 0.5825, 0.9971], ["O", "1a", 0.4753, 0.2268, 0.0014], ["O", "1a", 0.5788, 0.297, 0.4969], ["O", "1a", 0.6882, 0.4481, 0.0034], ["O", "1a", 0.9276, 0.9448, 0.4985], ["O", "1a", 0.9339, 0.3051, 0.5048], ["F", "1a", 0.0343, 0.0082, 0.7648], ["F", "1a", 0.0374, 0.5058, 0.7387], ["F", "1a", 0.1136, 0.2136, 0.0009], ["F", "1a", 0.2706, 0.5215, 0.2617], ["F", "1a", 0.292, 0.0047, 0.2532], ["F", "1a", 0.3139, 0.8182, 0.0089], ["F", "1a", 0.3602, 0.708, 0.5035], ["F", "1a", 0.3745, 0.0953, 0.5016], ["F", "1a", 0.5211, 0.5315, 0.7537], ["F", "1a", 0.5304, 0.0053, 0.7453], ["F", "1a", 0.7088, 0.8097, 0.9884], ["F", "1a", 0.722, 0.738, 0.4938], ["F", "1a", 0.7764, 0.52, 0.2467], ["F", "1a", 0.7855, 0.0129, 0.2414]]}}, "values": {"formation_energy_eV_per_atom": -2.896, "energy_above_hull_meV_per_atom": 32, "band_gap_eV": 1.08, "gap_is_direct": true, "least_direct_gap_eV": 1.08, "density_g_per_cm3": 3.38, "volume_Å3_per_atom": 11.96, "magnetic_order": "ferrimagnetic", "kind_of_order_is_decided_in_this_method": true, "net_moment_μB_per_formula_unit": 1.0, "dimensions_of_bonding": 3, "is_polar": true, "nearest_neighbours_Å": {"V–O": 1.61, "V–F": 1.81, "Li–F": 1.83}, "neighbours": {"Li1": "4 F (3 at 1.83 to 1.94 and 1 at 2.55 Å) and 1 O at 2.16 Å [1 more F at 2.96 Å]", "Li2": "4 F (2 at 1.85, 1 at 2.01 and 1 at 2.60 Å) and 1 O at 2.12 Å", "V1": "4 F at 1.84 to 2.01 Å and 2 O at 1.97 and 1.98 Å [VF₄O₂ octahedron, angles 83 to 96°]", "V2": "1 O at 1.64 Å and 5 F at 1.91 to 2.07 Å [VOF₅ octahedron, uneven bonds, angles 80 to 100°]", "V3": "3 O (1 at 1.61, 1 at 1.93 and 1 at 2.22 Å) and 3 F (1 at 1.85, 1 at 1.95 and 1 at 1.98 Å) [VO₃F₃ octahedron, uneven bonds, angles 77 to 102°]", "V4": "2 O at 1.64 and 1.69 Å and 4 F at 1.81 to 2.09 Å [VO₂F₄ octahedron, uneven bonds, angles 78 to 101°]", "V5": "2 O at 1.64 and 1.96 Å and 4 F at 1.91 to 2.08 Å [VO₂F₄ octahedron, uneven bonds, angles 80 to 102°]", "V6": "2 O at 1.63 and 2.13 Å and 4 F (1 at 1.84, 1 at 1.95 and 2 at 1.97 Å) [VO₂F₄ octahedron, uneven bonds, angles 78 to 103°]", "O1": "2 V at 1.63 and 2.22 Å and 1 Li at 2.16 Å", "O2, O4, O5 and O6": "2 V (1 at 1.61 to 1.64 and 1 at 1.93 to 2.13 Å) (148 to 157° apart)", "O3": "2 V at 1.69 and 1.96 Å and 1 Li at 2.12 Å", "F1, F2, F4 and F14": "1 Li at 1.83 to 1.89 Å and 1 V at 1.81 to 1.85 Å", "F3 and F8": "2 V at 1.89 to 2.09 Å (131 to 151° apart) and 1 Li at 2.55 to 2.60 Å", "F5, F9, F10, F11, F12 and F13": "2 V at 1.91 to 2.00 Å (150 to 163° apart)", "F6 and F7": "1 Li at 1.94 to 2.01 Å and 2 V at 1.98 to 2.08 Å"}, "shortest_distances_of_other_pairs_Å": {"Li–V": 3.15, "V–V": 3.39}, "lowest_mixture_of_other_formulas": [{"formula": "VOF2", "space_group": "Cc", "share_of_atoms": 0.571, "formation_energy_eV_per_atom": -2.88, "structure_is_from": "our own calculations"}, {"formula": "LiVOF3", "space_group": "Pc", "share_of_atoms": 0.429, "formation_energy_eV_per_atom": -2.991, "structure_is_from": "Alexandria"}], "energy_above_that_mixture_meV_per_atom": 32}, "notes_on_the_results": {"notes": ["The crystal's relaxation moved far from the starting structure.", "Through its 1 O and 4 F, each Li shares edges with 2 V, and corners with 4 V. Through its 1 to 3 O and 3 to 5 F, each V shares an edge with 0 to 1 Li, and corners with 0 to 3 Li and 5 to 6 V (V–O/F–V 131 to 163°).", "No other structure of this formula was found to lie lower.", "Occupations of the d shells' natural orbitals, out of 1 for each spin, with U = 1 eV on V: V1, majority 0.94, 0.92, 0.24, 0.20, 0.14 and minority 0.20, 0.19, 0.11, 0.08, 0.07; V2, majority 0.98, 0.37, 0.32, 0.26, 0.20 and minority 0.28, 0.20, 0.19 × 2, 0.09; V3, majority 0.93, 0.35, 0.29, 0.28, 0.21 and minority 0.31, 0.23, 0.22, 0.20, 0.09; V4, majority 0.39, 0.38, 0.32, 0.30, 0.28 and minority 0.36, 0.30, 0.27, 0.26, 0.22. Other sites are left out.", "The electrons with a U may settle in several states, and this is the lowest that a search found in this cell.", "The band gap is direct, at the zone-boundary point k = (0, 0.5, −0.5). Both edges of the gap belong to the majority spin. The valence bands are as high at the zone-boundary point k = (0.5, 0, 0), to within 0.01 eV. Here k is in the reciprocal axes of the conventional cell."]}, "run_times": {"relaxation_and_ground_state": ["The learned potential PET-OMat, first guess at the structure, which DFT may not use (28 atoms): 14 s on 4 vCPUs (AMD EPYC).", "r²SCAN+U single point, 17 runs: from 45 s (28 atoms, 3×3×3 k-mesh, spin-polarised, light settings) to 5.0 min (28 atoms, 36 k-points, spin-polarised) on 4 vCPUs, summing to 36 min.", "r²SCAN+U single point, 38 runs (spin-polarised): from 18 s (28 atoms, 3×3×3 k-mesh, light settings) to 4.0 min (56 atoms, 75 k-points) on 16 vCPUs, summing to 43 min.", "r²SCAN+U single point, 2 runs (spin-polarised): 5 s (56 atoms, 24 k-points, light settings) and 8 s (28 atoms, 150 k-points) on one H100 GPU.", "r²SCAN+U search for the lowest filling of the orbitals, 2 runs (28 atoms, 8 k-points, spin-polarised, light settings): 53 s to 18 min each on 4 vCPUs (Intel Xeon).", "r²SCAN+U relaxation, 7 runs (spin-polarised): from 68 s (28 atoms, 48 k-points, 8 steps) to 3.4 min (28 atoms, 4×4×4 k-mesh, 8 steps) on 16 vCPUs (AMD EPYC), summing to 16 min.", "r²SCAN+U single point with band energies, 2 runs (28 atoms, 150 k-points, spin-polarised): 63 s (bands at 15 k-points) and 1.9 min (bands at 128 k-points) on 16 vCPUs (AMD EPYC).", "r²SCAN+U single point with band energies (28 atoms, 150 k-points, bands at 45 k-points, spin-polarised): 5 s on one H100 GPU.", "Together these used 20 vCPU-hours and 18 s of an H100."]}}